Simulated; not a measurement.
{"formula": "Nb2PtAu", "space_group": "I4/mmm", "property": "optical response and colour of a metal", "method": {"name": "r²SCAN", "program": "dft", "known_error": "In our tests on 21 metals, its reflectance near 633 nm missed the measured one by 4 percentage points in the median, but by 19 to 28 in copper, TiN and AuAl₂, and in an earlier test by 38 in VN."}, "notes": ["The spectrum is that of independent particles, without local fields or spin–orbit coupling. The free electrons' damping isn't calculated, but taken as 0.1 eV. The transitions between bands are smeared by 0.1 eV, and their lifetimes, which would smooth peaks and dips, are left out.", "A reflectance is a flat surface's at normal incidence, and the colour is that of its mirror reflection in daylight. They and ε are means over polarisations. The film is free-standing and has that mean ε, and the sunlight is AM1.5G. The sphere is far smaller than the wavelength, and a value for a range is a mean over photon energy.", "r²SCAN puts the filled d bands of Au too high, so any transitions from them begin too low, in a true metal by some tenths of an eV.", "The lowest plasmon is taken as the first energy at which ε₁ rises through zero with an ε₂ under 2, or under 5 if that zero is sharp. The strongest peak of energy loss can lie far higher. Over 8 eV ε₁ often grazes zero, so the plasmon can be many eV wide, and another zero could have counted. Its energy hasn't been tested against measurement."], "values": {"unscreened_plasma_energy_of_free_electrons_eV": 6.2, "least_unscreened_plasma_energy_over_polarisations_eV": 5.74, "polarisation_of_plasmon_and_onset": "across c", "lowest_plasmon_eV": 13.37, "interband_onset_eV": null, "reflectance_percent": {"450 nm": 49, "550 nm": 59, "633 nm": 65, "650 nm": 66}, "permittivity_at_633_nm": {"ε1": -11, "ε2": 22}, "interband_ε2": {"0.5 eV": 59, "0.75 eV": 42, "1 eV": 40, "1.25 eV": 38, "1.5 eV": 33, "2 eV": 21, "3 eV": 15, "5 eV": 9.2}, "plasmonic_quality_−ε1/ε2_at_633_nm": 0.5, "colour_CIELAB": {"L*": 81, "a*": 2, "b*": 9, "C*": 10}, "sunlight_absorbed_by_an_opaque_piece_percent": 35, "daylight_through_a_10_nm_film_percent": 23, "width_of_hyperbolic_range_eV": 0.0, "absorption_of_a_small_sphere_in_water_um2_per_um3": {"400 to 700 nm": 15, "700 to 1350 nm": 4.0}, "mean_interband_ε2_from_800_to_2500_nm": 41}, "structure": {"cell": {"a": 3.999, "c": 8.361}, "sites": [["Nb", "4d", 0, 0.5, 0.25], ["Pt", "2a", 0, 0, 0], ["Au", "2b", 0, 0, 0.5]], "relaxed_in": "r²SCAN", "starting_structure": "a calculated one from the Alexandria database"}, "ground_state": {"method": "r²SCAN", "program": "dft", "energy_above_hull_meV_per_atom": 56, "magnetic_order": "none"}, "notes_on_the_results": {"notes": ["The free electrons' plasma energy is 6.20 eV (6.4 across c and 5.7 along c). The plasmon is given for light polarised across c, where the crystal conducts best. With the transitions between bands, the lowest plasmon lies at 13.37 eV, where that polarisation's ε₁ rises through zero and ε₂, with the free electrons' part, is 1.6.", "For light polarised across c, the ε₂ of the transitions between bands is already over 1 at 0.3 eV, the lowest energy that is looked at, so no onset is given. A clear window, in which it stays under 1 just above the plasmon, is looked for only where the plasmon lies under 5 eV.", "At 633 nm, by axis, ε is −14 + 26i across c and −4.7 + 15i along c. Depending on the polarisation, it reflects 69% across c and 56% along c, a contrast of 13 points.", "The absorption of a small sphere of it in water has no strong, clear peak between 0.5 and 5 eV, but rises to 55 μm² per μm³ by 5 eV. The sphere's plasmon needs ε₁ near −3.5 and a small ε₂.", "From 2.32 eV to 5.72 eV, ε₁ is negative for one polarisation and positive for another, and that is the widest of several such stretches. But to count as hyperbolic it has to be larger in size than ε₂ in both, and no such range is 0.05 eV wide. Within that stretch it comes nearest at 4.52 eV, where ε is −4.6 + 12i across c and 3.9 + 10i along c."]}, "run_times": {"this_property": ["r²SCAN single point with independent-particle optics (4 atoms, 864 k-points, 69 bands, k·p interpolation between the k-points): 67 s on 4 vCPUs (Intel Xeon)."]}}